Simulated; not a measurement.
{"formula": "Ba2SnS3F2", "space_group": "Pnma", "property": "surface energy and band edges", "of": {"face": "(0 1 1)", "termination": "Ba, with S at 0.26 Å beneath it as cut"}, "method": {"name": "r²SCAN on a slab, with HSE06 for the band edges that are marked so", "program": "dft", "known_error": "In our tests on ten faces, ionisation energies were on average 0.4 eV off in HSE06 and 0.8 in r²SCAN, and up to 1.1 and 1.7 too low (MgO), and seven faces' affinities 0.3 and 0.4 eV off on average, and up to 0.9 and 1.2; the surface energy is untested."}, "notes": ["The cut breaks 6.3 Ba–F (2.67 to 2.68 Å) and 6.3 Ba–S (3.31 Å) bonds per nm², for the two new faces together.", "The slab is bare and stoichiometric. A learned potential (PET-OMat) chose its cut and starting positions, from which r²SCAN relaxed it, with its middle held. A reconstruction may have been missed.", "The values leave out spin–orbit coupling.", "The remaining notes are on the crystal's structure and ground state.", "The gap in r²SCAN is typically 20 to 30% too narrow, by our tests."], "structure": {"cell": {"a": 6.255, "b": 19.333, "c": 6.361}, "sites": [["Ba", "8d", 0.247, 0.076, -0.0025], ["Sn", "4c", 0.3431, 0.25, 0.5838], ["S", "4c", 0.2368, 0.25, 0.9584], ["S", "8d", 0.2568, 0.6373, -0.0159], ["F", "8d", 0.0009, 0.4993, 0.2528]], "relaxed_in": "r²SCAN", "starting_structure": "a measured one from the Crystallography Open Database", "slab": {"atoms": 96, "thickness_A": 18.1, "surface_cell": {"a": 6.26, "b": 20.35, "gamma": 90.0}}}, "values": {"surface_energy_J_per_m2": 0.38, "ionisation_energy_eV": 5.19, "electron_affinity_eV": 2.41, "ionisation_energy_hse06_eV": 5.61, "electron_affinity_hse06_eV": 2.15, "gap_at_face_eV": 2.79, "tensile_surface_stress_averaged_over_directions_N_per_m": 0.0, "outer_atoms_move_out_from_slab_middle_A": {"Ba": -0.31}}, "ground_state": {"method": "r²SCAN", "program": "dft", "energy_above_hull_meV_per_atom": 0, "magnetic_order": "none"}, "run_times": {"this_property": ["The learned potential PET-OMat, first guess at the structure, which DFT may not use (32 atoms): 8 s on 4 vCPUs (AMD EPYC).", "The learned potential PET-OMat, screening and relaxations of candidate slabs, 3 runs (at most 128 atoms): from 93 s (1 face) to 7.3 min (13 faces) on 16 vCPUs (AMD EPYC), summing to 12 min.", "r²SCAN relaxation in a fixed cell, 8 runs (cell with vacuum): from 27 s (64 atoms, 3 k-points, 5 steps) to 3.4 min (160 atoms, 2 k-points, 8 steps) on 16 vCPUs (AMD EPYC), summing to 9.6 min.", "r²SCAN single point, 12 runs (cell with vacuum): from 18 s (64 atoms, 2 k-points) to 2.3 min (160 atoms, 3 k-points) on 16 vCPUs (AMD EPYC), summing to 11 min.", "r²SCAN single point, 3 runs (32 atoms): from 20 s (16 k-points) to 42 s (32 k-points) on 4 vCPUs (AMD EPYC), summing to 84 s.", "r²SCAN single point with band energies, 4 runs (cell with vacuum): from 99 s (96 atoms, 4 k-points, bands at 10 k-points) to 6.5 min (160 atoms, 3 k-points, bands at 11 k-points) on 16 vCPUs (AMD EPYC), summing to 15 min.", "r²SCAN single point with band energies (32 atoms, 12 k-points, bands at 1 k-point): 22 s on 4 vCPUs (AMD EPYC).", "HSE06 single point with band energies (32 atoms, 12 k-points, bands at 2 k-points): 28 s on 32 vCPUs (AMD EPYC).", "HSE06 single point, 4 runs (2 k-points, cell with vacuum): from 79 s (64 atoms) to 6.0 min (96 atoms) on 16 vCPUs, summing to 14 min.", "Together these used 17 vCPU-hours.", "These runs were for 4 cuts of its faces together."]}}